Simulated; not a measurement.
{"formula": "C6H10S2", "space_group": "P2_1/c", "property": "relaxed structure and formation energy", "method": {"name": "r²SCAN+rVV10", "program": "dft", "known_error": "On molecular and organic crystals with hydrogen in our tests, none with a Hubbard U, it put 14 formation energies 0.1 eV per atom below their measured enthalpies, and made volumes 5% too small, on average. Its competing phases and elements may have used any of our builds. Put on one zero, their energies agreed within 0.13 meV per atom in nine of ten, but about one magnetic run in fifty ended in another state."}, "notes": ["The hull is built from a list of measured and predicted phases of these elements, in the same method. Most of those were relaxed by a learned potential and then loosely by DFT, which in a few left the potential's cell as it was.", "The formation energy leaves out zero-point energy, which matters with so much hydrogen.", "The cohesive energy is relative to free atoms, and not to free molecules.", "An organic compound can lie far above the hull and still keep, since its bonds change only over high barriers.", "The groups are judged by their atoms' distances, and leave out bonds to metals.", "A label such as C1 counts that element's sites, in the structure's order.", "The formation energy is relative to graphite, H₂ molecules and orthorhombic S₈.", "In a crystal of molecules, the gap in r²SCAN+rVV10 was typically 35 to 45% narrower than by G₀W₀ in our tests."], "structure": {"cell": {"a": 5.243, "b": 13.642, "c": 11.258, "beta": 111.14}, "sites": [["C", "4e", 0.0192, 0.1402, 0.0709], ["C", "4e", 0.1556, 0.6599, 0.5632], ["C", "4e", 0.157, 0.0675, 0.6992], ["C", "4e", 0.2497, 0.0886, 0.1042], ["C", "4e", 0.2904, 0.0626, 0.6187], ["C", "4e", 0.4241, 0.1485, 0.5858], ["H", "4e", 0.0461, 0.6729, 0.3565], ["H", "4e", 0.0578, 0.0039, 0.7211], ["H", "4e", 0.1011, 0.614, 0.6296], ["H", "4e", 0.1463, 0.1362, 0.7461], ["H", "4e", 0.3162, 0.0556, 0.0324], ["H", "4e", 0.2979, -0.006, 0.5708], ["H", "4e", 0.3734, 0.6503, 0.5806], ["H", "4e", 0.3769, 0.077, 0.203], ["H", "4e", 0.3685, 0.6322, 0.9105], ["H", "4e", 0.4306, 0.2117, 0.6459], ["S", "4e", 0.1422, 0.7103, 0.1068], ["S", "4e", 0.2551, 0.1854, 0.4174]], "relaxed_in": "r²SCAN+rVV10", "before_relaxation": {"source": "a measured one from the Crystallography Open Database", "space_group": "P2_1/c", "cell": {"a": 5.346, "b": 13.94, "c": 11.565, "beta": 111.21}, "sites": [["C", "4e", 0.0248, 0.1427, 0.0738], ["C", "4e", 0.1396, 0.6635, 0.5576], ["C", "4e", 0.17, 0.067, 0.6986], ["C", "4e", 0.2412, 0.0914, 0.1091], ["C", "4e", 0.2953, 0.0651, 0.6197], ["C", "4e", 0.4224, 0.1497, 0.5875], ["H", "4e", 0.032, 0.674, 0.362], ["H", "4e", 0.083, 0.013, 0.718], ["H", "4e", 0.087, 0.625, 0.614], ["H", "4e", 0.162, 0.124, 0.741], ["H", "4e", 0.295, 0.0686, 0.054], ["H", "4e", 0.301, 0.01, 0.575], ["H", "4e", 0.321, 0.651, 0.571], ["H", "4e", 0.339, 0.078, 0.196], ["H", "4e", 0.399, 0.638, 0.909], ["H", "4e", 0.431, 0.2038, 0.642], ["S", "4e", 0.1302, 0.71, 0.0981], ["S", "4e", 0.2594, 0.186, 0.4246]]}}, "values": {"formation_energy_eV_per_atom": -0.018, "energy_above_hull_meV_per_atom": 161, "cohesive_energy_eV_per_atom": 4.23, "band_gap_eV": 3.62, "gap_is_direct": true, "least_direct_gap_eV": 3.62, "density_g_per_cm3": 1.29, "volume_Å3_per_atom": 10.43, "magnetic_order": "none", "covalent_groups_of_non_metals_per_formula_unit": {"C6H10S2": 1}, "dimensions_of_bonding": 0, "is_polar": false, "nearest_neighbours_Å": {"C–H": 1.08, "C–S": 1.85}, "neighbours": {"C1 and C5": "1 H at 1.09 Å and 2 C at 1.33 to 1.48 Å (C–C–C 123°)", "C2 and C6": "2 H at 1.09 to 1.10 Å (109° apart), 1 C at 1.48 Å and 1 S at 1.85 Å (C–C–S 112°)", "C3 and C4": "2 H at 1.08 to 1.09 Å (117 to 118° apart) and 1 C at 1.33 Å", "H1, H2, H3, H4, H5, H6, H7, H8, H9 and H10": "1 C at 1.08 to 1.10 Å", "S1 and S2": "1 C at 1.85 Å and 1 S at 2.03 Å (C–S–S 105 to 106°)"}, "lowest_mixture_of_other_formulas": [{"formula": "CH4", "space_group": "I-43m", "share_of_atoms": 0.694, "formation_energy_eV_per_atom": -0.258, "structure_is_from": "the Materials Project"}, {"formula": "C", "share_of_atoms": 0.194}, {"formula": "S", "share_of_atoms": 0.111}], "energy_above_that_mixture_meV_per_atom": 161}, "measured": ["Measured at 168 K: a = 5.346 Å, b = 13.940 Å, c = 11.565 Å and β = 111.21° (Acta Crystallographica C, 1997; COD 2006354). The relaxed volume is 6.5% smaller. In the measured cell, the relaxed fractional coordinates put every atom but H within 0.10 Å of its measured place, and every H within 0.36 Å. A measured place of H is often rough, above all where it was found with X-rays, which hardly see H and put it too near the atom that it is bonded to."], "notes_on_the_results": {"notes": ["DFT reaches this structure both by itself and after a learned potential has taken the relaxation's first steps. No distortion of lower symmetry was looked for, except any that an order of spins or orbitals brings, so the crystal may be unstable against one.", "Its volume ends 7% smaller than in the measured structure from which it began. The calculation leaves out thermal and zero-point expansion.", "The strongest bonds, judged by their lengths, form separate C₆H₁₀S₂ groups, and the shortest contact between those is H–H at 2.25 Å. Between atoms other than H it is S–S at 3.29 Å.", "No other structure of this formula was found to lie lower.", "No moments survive from a start with parallel spins.", "The band gap is direct, at the zone-boundary point k = (0.5, 0, 0). The conduction bands are as low at the zone-boundary point k = (0.5, 0, −0.5), to within 0.01 eV. Here k is in the reciprocal axes of the conventional cell."]}, "run_times": {"relaxation_and_ground_state": ["The learned potential PET-MAD, first guess at the structure, which DFT may not use (72 atoms): 40 s on 4 vCPUs (AMD EPYC).", "r²SCAN+rVV10 single point, 2 runs (72 atoms, spin-polarised): 14 s (20 k-points) and 47 s (12 k-points) on 16 vCPUs.", "r²SCAN+rVV10 relaxation, 4 runs (72 atoms): from 10 s (8 k-points, 7 steps) to 59 s (12 k-points, 14 steps) on 16 vCPUs, summing to 2.1 min.", "r²SCAN+rVV10 single point with band energies, 3 runs (72 atoms, 20 k-points): from 9 s (bands at 21 k-points) to 37 s (bands at 47 k-points) on 16 vCPUs, summing to 59 s.", "Together these used 68 vCPU-minutes."]}}